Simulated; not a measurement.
{"formula": "La7Rh3", "space_group": "P6_3mc", "property": "plasma frequency and Fermi velocity", "method": {"name": "r²SCAN", "program": "The DFT code and BoltzTraP2 26.3.1", "known_error": "In our tests on 28 metals, its plasma frequencies missed the measured ones by 13% in the median and were mostly too high, most of all in the magnets Fe and FeSn, at 1.7 and 2.6 times the measured."}, "notes": ["BoltzTraP2 interpolated the bands from 231 irreducible k-points. The sums over the Fermi surface are at 300 K, without spin–orbit coupling. The plasma frequency is Drude's, unscreened. All electrons are taken to have one mean free path λ, which isn't calculated. Correlations that make electrons heavier are left out."], "values": {"plasma_frequency_eV": 1.89, "rms_fermi_velocity_1e5_m_per_s": 1.99, "resistivity_times_mean_free_path_1e-16_ohm_m2": 29.7, "lowest_plasma_frequency_eV": 1.72, "highest_plasma_frequency_eV": 2.19, "resistivity_times_mean_free_path_along_best_axis_1e-16_ohm_m2": 22.2, "resistivity_times_mean_free_path_along_worst_axis_1e-16_ohm_m2": 35.7}, "structure": {"cell": {"a": 10.098, "c": 6.659}, "sites": [["La", "2b", "1/3", "2/3", 0], ["La", "6c", 0.1243, 0.8757, 0.245], ["La", "6c", 0.4628, 0.5372, 0.5427], ["Rh", "6c", 0.1871, 0.8129, 0.7744]], "relaxed_in": "r²SCAN", "starting_structure": "a calculated one from the Materials Project"}, "ground_state": {"method": "r²SCAN", "program": "dft", "energy_above_hull_meV_per_atom": 0, "magnetic_order": "none"}, "notes_on_the_results": {"notes": ["The plasma frequency is 1.72 eV in the ab plane and 2.19 along c, with a root mean square of 1.89.", "The resistivity times λ is 35.7 × 10⁻¹⁶ Ω m² in the ab plane and 22.2 along c, with a harmonic mean of 29.7."]}, "run_times": {"this_property": ["r²SCAN single point with band energies, 7 runs (20 atoms, 96 k-points): from 33 s (bands at 20 k-points) to 3.0 min (bands at 320 k-points) on 16 vCPUs (AMD EPYC), summing to 12 min.", "BoltzTraP2, band interpolation and Boltzmann transport, 4 runs (20 atoms, 13 bands): from 3 s (20 irreducible k-points) to 4 s (231 irreducible k-points) on 4 vCPUs (AMD EPYC), summing to 13 s.", "Together these used 3.3 vCPU-hours."]}}